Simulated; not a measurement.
{"formula": "MgMnGeO4", "space_group": "Pnma", "property": "electronic permittivity and Born charges", "method": {"name": "HSE06 perturbation theory, with the ions held, on the structure from r²SCAN+U (U = 1.7 eV on Mn), in its magnetic order", "program": "dft", "known_error": "In our tests of HSE06 on 15 magnetic insulators, beside four in which it gave no value or didn't finish, the electronic permittivity was typically 6% from the measured one, and no crystal's mean error was much over 10%, except in two compounds of Eu, whose values were 20 and 51% too high."}, "notes": ["The indices and the reflectance, at normal incidence, hold well below the gap and above the vibrations, and the polarisability is by Clausius and Mossotti's relation. A single permittivity is a mean over directions, and the single index and the reflectance follow from the mean electronic permittivity. The principal indices are listed lowest first, and the birefringence is their spread.", "Tensors have x along a and y in the plane of a and b, and a Born tensor is that of the atom at its site's listed position, with a row for each direction of the field. An element's sites are numbered in the structure's order.", "The structure's stability wasn't tested in HSE06.", "The remaining notes are on the crystal's structure and ground state.", "In our tests on oxides of divalent Mn or Ni, the gap in r²SCAN with a U was mostly too narrow, by up to 1.8 eV.", "r²SCAN+U can choose the wrong magnetic order, or give one to a crystal that really has none."], "values": {"electronic_permittivity": 3.21, "refractive_index": 1.79, "principal_refractive_indices": [1.777, 1.787, 1.813], "birefringence": 0.036, "reflectance_below_the_gap": 0.081, "electronic_polarisability_Å3_per_formula_unit": 8.25, "electronic_permittivity_tensor": [[3.16, 0, 0], [0, 3.19, 0], [0, 0, 3.29]], "born_charges_e": [{"site": "Mg", "mean": 2.07, "tensor": [[1.8, -0.34, -0.1], [-0.27, 2.05, 0.17], [0.02, -0.01, 2.35]]}, {"site": "Mn", "mean": 2.41, "tensor": [[2.63, 0, -0.06], [0, 2.46, 0], [-0.02, 0, 2.14]]}, {"site": "Ge", "mean": 3.02, "tensor": [[2.87, 0, 0.03], [0, 3.05, 0], [-0.07, 0, 3.15]]}, {"site": "O1", "mean": -1.87, "tensor": [[-2.27, 0, 0.03], [0, -1.58, 0], [-0.07, 0, -1.77]]}, {"site": "O2", "mean": -1.86, "tensor": [[-1.59, 0, -0.07], [0, -1.54, 0], [-0.07, 0, -2.44]]}, {"site": "O3", "mean": -1.89, "tensor": [[-1.72, 0.23, -0.12], [0.25, -2.22, -0.07], [-0.11, -0.14, -1.71]]}]}, "structure": {"cell": {"a": 10.64, "b": 6.178, "c": 4.954}, "sites": [["Mg", "4a", 0, 0, 0], ["Mn", "4c", 0.2223, 0.25, 0.5103], ["Ge", "4c", 0.4102, 0.25, 0.0692], ["O", "4c", 0.058, 0.25, 0.2585], ["O", "4c", 0.4145, 0.25, 0.7194], ["O", "8d", 0.158, 0.5249, 0.7335]], "relaxed_in": "r²SCAN+U (U = 1.7 eV on Mn)", "starting_structure": "a calculated one from the Materials Project"}, "ground_state": {"method": "r²SCAN+U", "program": "dft", "energy_above_hull_meV_per_atom": 4, "magnetic_order": "antiferromagnetic"}, "run_times": {"this_property": ["HSE06 single point (28 atoms, 18 k-points, spin-polarised): 2.6 min on 16 vCPUs (Intel Xeon).", "HSE06 DFPT permittivity and Born charges with their ground state (28 atoms, 18 k-points, further k-points of its own for the field's response, spin-polarised): 4.7 min on 32 vCPUs (AMD EPYC).", "Together these used 3.2 vCPU-hours."]}}